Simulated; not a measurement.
{"formula": "Ta2VB6", "space_group": "P6/mmm", "property": "optical response and colour of a metal", "method": {"name": "r²SCAN", "program": "dft", "known_error": "In our tests on 21 metals, its reflectance near 633 nm missed the measured one by 4 percentage points in the median, but by 19 to 28 in copper, TiN and AuAl₂, and in an earlier test by 38 in VN."}, "notes": ["The spectrum is that of independent particles, without local fields or spin–orbit coupling. The free electrons' damping isn't calculated, but taken as 0.1 eV. The transitions between bands are smeared by 0.1 eV, and their lifetimes, which would smooth peaks and dips, are left out.", "A reflectance is a flat surface's at normal incidence, and the colour is that of its mirror reflection in daylight. They and ε are means over polarisations. The film is free-standing and has that mean ε, and the sunlight is AM1.5G. The sphere is far smaller than the wavelength, and a value for a range is a mean over photon energy.", "These are the figures of the magnetic order that is given, and can change much with that order. The plasma energy and colour can be far off if the moments are false.", "The lowest plasmon is taken as the first energy at which ε₁ rises through zero with an ε₂ under 2, or under 5 if that zero is sharp. The strongest peak of energy loss can lie far higher. Over 8 eV ε₁ often grazes zero, so the plasmon can be many eV wide, and another zero could have counted. Its energy hasn't been tested against measurement.", "The remaining notes are on the crystal's structure and ground state.", "r²SCAN can give a metal moments that are too large, or that the real one lacks, and can choose the wrong order."], "caution": "The crystal's structure or ground state is in some doubt; see the notes after the results.", "values": {"unscreened_plasma_energy_of_free_electrons_eV": 6.32, "least_unscreened_plasma_energy_over_polarisations_eV": 6.17, "polarisation_of_plasmon_and_onset": "none, as they are those of the mean ε", "lowest_plasmon_eV": 23.96, "interband_onset_eV": null, "reflectance_percent": {"450 nm": 50, "550 nm": 58, "633 nm": 63, "650 nm": 63}, "permittivity_at_633_nm": {"ε1": -8.6, "ε2": 18}, "interband_ε2": {"0.5 eV": 101, "0.75 eV": 70, "1 eV": 37, "1.25 eV": 28, "1.5 eV": 22, "2 eV": 17, "3 eV": 10, "5 eV": 8.8}, "plasmonic_quality_−ε1/ε2_at_633_nm": 0.49, "colour_CIELAB": {"L*": 81, "a*": 1, "b*": 8, "C*": 8}, "sunlight_absorbed_by_an_opaque_piece_percent": 32, "daylight_through_a_10_nm_film_percent": 27, "width_of_hyperbolic_range_eV": 0.0, "absorption_of_a_small_sphere_in_water_um2_per_um3": {"400 to 700 nm": 19, "700 to 1350 nm": 3.9}, "mean_interband_ε2_from_800_to_2500_nm": 47}, "structure": {"cell": {"a": 5.281, "c": 3.276}, "sites": [["Ta", "2c", "1/3", "2/3", 0], ["V", "1a", 0, 0, 0], ["B", "6k", 0.3292, 0, 0.5]], "relaxed_in": "r²SCAN", "starting_structure": "a calculated one from the Alexandria database"}, "ground_state": {"method": "r²SCAN", "program": "dft", "energy_above_hull_meV_per_atom": 43, "magnetic_order": "ferromagnetic", "kind_of_order_is_decided_in_this_method": false}, "notes_on_the_results": {"notes": ["The free electrons' plasma energy is 6.32 eV (6.4 across c and 6.2 along c). The mean ε₁ first rises through zero at 3.14 eV, but with an ε₂ of 10 that is too damped to count as a plasmon. The lowest zero that is sharp, or has little loss, is the plasmon at 23.96 eV.", "The mean ε₂ of the transitions between bands is already over 1 at 0.3 eV, the lowest energy that is looked at, so no onset is given. A clear window, in which it stays under 1 just above the plasmon, is looked for only where the plasmon lies under 5 eV.", "At 633 nm, depending on the polarisation, it reflects 61% across c and 67% along c, a contrast of 6 points.", "The absorption of a small sphere of it in water has no strong, clear peak between 0.5 and 5 eV, but rises to 46 μm² per μm³ by 5 eV. The sphere's plasmon needs ε₁ near −3.5 and a small ε₂.", "From 5.76 eV to 7.47 eV, ε₁ is negative for one polarisation and positive for another, and that is the widest of several such stretches. But to count as hyperbolic it has to be larger in size than ε₂ in both, and no such range is 0.05 eV wide. Within that stretch it comes nearest at 6.36 eV, where ε is 2.6 + 8.7i across c and −2.0 + 8.3i along c.", "The remaining notes are on the crystal's structure and ground state.", "The magnetic order is undecided, since the lowest states are too close to rank with confidence."]}, "run_times": {"this_property": ["r²SCAN single point with independent-particle optics (9 atoms, 1,500 k-points, 75 bands, k·p interpolation between the k-points, spin-polarised): 93 s on 4 vCPUs (Intel Xeon)."]}}